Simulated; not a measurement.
{"formula": "Bi2O2(SeO3)", "space_group": "Aem2", "property": "Seebeck coefficient against doping and temperature", "of": {"carriers": "electrons"}, "method": {"name": "Boltzmann equation at a constant relaxation time, on HSE06's bands with spin–orbit coupling, as our own script fitted them to its levels and r²SCAN's", "program": "The DFT code and BoltzTraP2 26.3.1", "known_error": "In our only tests with gaps over 1 eV in r²SCAN, on three oxides and TiCoSb, whose gaps reach 2.2 eV, it fell short of all 14 measured coefficients, typically by a third. Our checks add no k-points between the lines that a note describes, so a value can occasionally be off by several times what they show, above all where many bands cross near an edge, as in a supercell."}, "notes": ["Each mass is that of one parabolic band with as many electrons and the same conductivity or Seebeck coefficient.", "The values without an axis are for grains of all orientations side by side.", "While one sign of carrier conducts, the coefficient depends on how the relaxation time changes with energy, and not on its length. The second set of values has scattering in proportion to the density of states, which in doped crystals missed measurements by more, nearly always falling short, and sometimes had the wrong sign.", "The highest power factor is sought among the dopings of 10¹⁷ to 10²¹ per cm³ that give the coefficient the carriers' own sign, and leave the Fermi level within 0.5 eV of the gap.", "Doping only moves the Fermi level in the static crystal's bands, which is crude at 10²¹ per cm³. Phonon drag and polarons are left out, and whether the crystal can be so doped or so heated isn't calculated.", "The remaining notes are on the crystal's structure and ground state.", "Without spin–orbit coupling, a wide gap in r²SCAN+rVV10 of an oxide of Bi is typically within about 10% of the measured edge of absorption.", "With spin–orbit coupling a gap in r²SCAN+rVV10 is usually too narrow, so it needn't be nearer the real one than the gap without."], "caution": "The crystal's structure or ground state is in some doubt; see the notes after the results.", "values": {"net_doping_per_cm3": [1e+18, 1e+19, 1e+20, 1e+21], "seebeck_coefficient_microvolt_per_K": {"300 K": [-553, -356, -171, -40], "600 K": [-637, -439, -244, -72], "900 K": [-680, -481, -284, -98]}, "seebeck_coefficient_with_scattering_by_density_of_states_microvolt_per_K": {"300 K": [-503, -306, -130, -25], "600 K": [-594, -396, -205, -42], "900 K": [-639, -441, -245, -60]}, "seebeck_coefficient_by_axis_microvolt_per_K": {"a": {"300 K": [-554, -357, -171, -10], "600 K": [-631, -433, -237, -73], "900 K": [-681, -483, -287, -122]}, "b": {"300 K": [-549, -352, -171, -61], "600 K": [-648, -450, -257, -92], "900 K": [-697, -499, -303, -118]}, "c": {"300 K": [-554, -357, -171, -39], "600 K": [-636, -437, -242, -67], "900 K": [-676, -477, -280, -91]}}, "conductivity_over_relaxation_time_1e18_per_ohm_m_s": {"300 K": [0.02, 0.2, 1.9, 14], "600 K": [0.017, 0.17, 1.6, 13], "900 K": [0.015, 0.15, 1.4, 11]}, "conductivity_over_relaxation_time_by_axis_1e18_per_ohm_m_s": {"a": {"300 K": [0.0058, 0.058, 0.55, 3.5], "600 K": [0.0049, 0.049, 0.47, 3.3], "900 K": [0.0042, 0.041, 0.4, 3.2]}, "b": {"300 K": [0.0083, 0.082, 0.77, 7.0], "600 K": [0.0073, 0.073, 0.72, 6.8], "900 K": [0.0068, 0.068, 0.67, 6.1]}, "c": {"300 K": [0.045, 0.45, 4.3, 32], "600 K": [0.039, 0.39, 3.7, 29], "900 K": [0.033, 0.33, 3.2, 25]}}, "fermi_level_above_the_conduction_band_bottom_eV": {"300 K": [-0.11, -0.05, 0.03, 0.2], "600 K": [-0.27, -0.15, -0.02, 0.19], "900 K": [-0.45, -0.27, -0.08, 0.17]}, "conductivity_mass_in_electron_masses": {"300 K": [1.4, 1.4, 1.5, 2.0], "600 K": [1.7, 1.7, 1.7, 2.2], "900 K": [1.9, 1.9, 2.0, 2.5]}, "seebeck_mass_in_electron_masses": {"300 K": [1.6, 1.6, 1.6, 1.3], "600 K": [1.5, 1.5, 1.5, 1.2], "900 K": [1.4, 1.4, 1.4, 1.2]}, "highest_power_factor_over_relaxation_time_1e10_W_per_m_K2_s": {"300 K": 5.5, "600 K": 12, "900 K": 15}, "doping_at_that_power_factor_per_cm3": {"300 K": 1e+20, "600 K": 3e+20, "900 K": 4e+20}, "seebeck_coefficient_at_that_power_factor_microvolt_per_K": {"300 K": -152, "600 K": -165, "900 K": -176}, "gap_of_these_bands_eV": 3.68}, "structure": {"cell": {"a": 11.324, "b": 16.244, "c": 5.475}, "sites": [["Bi", "4c", 0.1193, 0.25, 0], ["Bi", "4c", 0.379, 0.25, 0.4682], ["Bi", "8d", 0.1113, 0.0851, 0.4653], ["Se", "8d", 0.3599, 0.0852, 0.9533], ["O", "4a", 0, 0, 0.2499], ["O", "4c", 0.2045, 0.25, 0.3635], ["O", "8d", 0.0109, 0.1625, 0.1958], ["O", "8d", 0.2301, 0.0548, 0.0796], ["O", "8d", 0.3029, 0.1565, 0.7525], ["O", "8d", 0.4221, 0.1452, 0.1732]], "relaxed_in": "r²SCAN+rVV10", "starting_structure": "a measured one from the Crystallography Open Database"}, "ground_state": {"method": "r²SCAN+rVV10", "program": "dft", "energy_above_hull_meV_per_atom": 0, "magnetic_order": "none"}, "notes_on_the_results": {"notes": ["The bands are r²SCAN's, corrected by a fit to HSE06's own levels at 34 k-points. Near the edges the fit misses a point that is left out of it by about 4 meV, on average.", "The bands have a gap of 3.68 eV, against a gap of 3.00 eV in r²SCAN with spin–orbit coupling.", "Within 0.3 eV of their bottom, the conduction bands have minima at the zone-boundary point k = (0.5, 0, 0) (one valley), at a point near k = (0.28, 0, 0) (2 valleys, with one spin, 0.14 eV higher) and at the zone-boundary point k = (0.5, 0, 0) (one valley, with one spin, 0.17 eV higher). Here k is in the reciprocal axes of the conventional cell. Valleys with a barrier of under 15 meV between them count as one. Where the coupling parts the spins, a valley that is named for a point may lie beside it. Where two bands cross, the interpolation can make the crossing look like a valley.", "The sums count the calculated bands' states within 1.2 eV of the band edges, with BoltzTraP2's limit on the Fermi function's argument (fd._FD_XMAX) set to 60. For the second set, our script finds the mean squared velocity at each energy in bins of 0.005 meV, on up to eight randomly shifted k-meshes.", "BoltzTraP2 interpolated the bands from 648 k-points that symmetry leaves distinct, and misses further points near the edges by about 1 meV. The crystal's lattice planes lie up to 11.3 Å apart, so each k-point near a band edge was put on a line of 16 across the zone, at right angles to those planes. As a check, the sums were repeated with lines of half as many, and with a Fourier series that is smoother from one line to the next, each time with other random shifts. That changes the given tables of Seebeck coefficients and conductivities by 4% or less, with a coefficient's size taken as at least 86 μV/K and at most 500.", "The remaining notes are on the crystal's structure and ground state.", "The ground state's band edges weren't searched for again with spin–orbit coupling, so its gap with that may be too wide."]}, "run_times": {"this_property": ["r²SCAN single point, 2 runs (32 atoms): 33 s (24 k-points) and 1.7 min (96 k-points) on 4 vCPUs (Intel Xeon 6975P-C).", "r²SCAN single point with band energies, 3 runs (32 atoms, 24 k-points): from 38 s (bands at 15 k-points) to 1.9 min (bands at 50 k-points) on 4 vCPUs, summing to 4.2 min.", "r²SCAN+SOC single point with band energies, 18 runs (32 atoms, 24 k-points): from 48 s (bands at 4 k-points) to 6.3 min (bands at 49 k-points) on 16 vCPUs, summing to 50 min.", "Gaussian-process model of a hybrid's correction to the bands, 3 runs: 1 to 2 s each on 4 vCPUs (AMD EPYC), summing to 4 s.", "HSE06+SOC single point with band energies, 5 runs (32 atoms, 6 k-points, bands at 6 k-points, light settings): 4.3 to 5.8 min each on 32 vCPUs (AMD EPYC), summing to 25 min.", "BoltzTraP2, band interpolation and Boltzmann transport, 3 runs (32 atoms, 40 bands): from 22 s (345 irreducible k-points) to 42 s (648 irreducible k-points) on 4 vCPUs (AMD EPYC), summing to 91 s.", "BoltzTraP2, band interpolation and search for valleys (32 atoms, 40 bands, 167 irreducible k-points): 2 s on 4 vCPUs (AMD EPYC).", "Together these used 27 vCPU-hours."]}}